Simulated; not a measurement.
{"formula": "ZrNbO4", "space_group": "P2_1/c", "property": "band gap", "method": {"name": "HSE06, without phonons or spin–orbit coupling", "program": "dft", "known_error": "In our one test on a magnet of a 4d or 5d metal HSE06's gap was about 2 eV wider than the measured one, and in 44 magnetic insulators of 3d metals it missed by 0.7 eV on average."}, "notes": ["Whether the gap is direct is judged in the zone of the magnetic cell, which is twice as large as the crystal's primitive cell and folds its bands.", "An atomic sphere holds only a third to three quarters of a 4d or 5d ion's spin.", "The remaining notes are on the crystal's structure and ground state.", "Without a U, r²SCAN can turn an insulating oxide or halide with moments into a metal.", "r²SCAN can give a metal moments that are too large, or that the real one lacks, and can choose the wrong order."], "caution": "Some of these results are doubtful; see the notes after them.", "structure": {"cell": {"a": 5.784, "b": 4.821, "c": 5.814, "beta": 112.94}, "sites": [["Zr", "2a", 0, 0, 0], ["Nb", "2d", 0.5, 0, 0.5], ["O", "4e", 0.1521, 0.1938, 0.3492], ["O", "4e", 0.3557, 0.7083, 0.6515]], "relaxed_in": "r²SCAN", "starting_structure": "a calculated one from the Alexandria database"}, "values": {"band_gap_eV": 1.13, "gap_type": "indirect", "least_direct_gap_eV": 1.41, "sizes_of_the_largest_moments_within_atomic_spheres_μB": {"Nb": 0.47}}, "ground_state": {"method": "r²SCAN", "program": "dft", "energy_above_hull_meV_per_atom": 99, "band_gap_eV": 0.0, "magnetic_order": "antiferromagnetic"}, "notes_on_the_results": {"notes": ["HSE06 can hold up moments and open a false gap in a compound of a 4d or 5d metal that is really a metal, as many ruthenates and molybdates are.", "The structure was relaxed as a metal's, since r²SCAN leaves it no gap.", "The remaining notes are on the crystal's structure and ground state.", "Another structure of this formula, one from the Materials Project in space group C2/c, lies 19 meV per atom below the crystal.", "Against the structure on which the magnetic orders were first compared, the lowest one's relaxation shifts atoms by up to 0.05 Å."]}, "run_times": {"this_property": ["HSE06 single point with band energies, 2 runs (24 atoms, 64 k-points, bands at 5 k-points, spin-polarised): 3.1 to 3.5 min each on 16 vCPUs (AMD EPYC)."]}}